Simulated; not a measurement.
{"formula": "C", "space_group": "P6_3/mmc", "property": "dilute substitutional solute", "of": {"solute": "Sb"}, "method": {"name": "r²SCAN+rVV10 supercell, relaxed in a fixed cell and corrected for its strain", "program": "dft", "known_error": "In pure non-magnetic metals, plain r²SCAN missed 22 measured heats of solution by 0.13 eV on average and up to 0.5, 32 changes of volume by 0.6 Å³ and up to 3.8, with transition metals' the worst, and 18 bindings with a vacancy by 0.07 eV and up to 0.2, and all three heats at saturation were 0.3 to 0.7 eV too high."}, "notes": ["One atom of Sb took the place of one of C in a supercell of 80 atoms that repeats every 9.3 Å, and the atoms were relaxed in the fixed cell. Each of two unlike sites was calculated.", "No site between the atoms was calculated. Each relaxation kept its starting symmetry, so a lower form with less would have been missed. Zero-point motion and the entropy of vibrations are left out.", "An element's sites are numbered in the order in which the structure lists them."], "caution": "Some of these results are doubtful; see the notes after them.", "structure": {"cell": {"a": 2.455, "c": 6.679}, "sites": [["C", "2b", 0, 0, 0.25], ["C", "2c", "1/3", "2/3", 0.25]], "relaxed_in": "r²SCAN+rVV10", "starting_structure": "a measured one from the Crystallography Open Database"}, "values": {"replaces": "C", "site": ["C", "2c", "1/3", "2/3", 0.25], "heat_of_solution_from_its_element_eV": 8.42, "heat_of_solution_at_saturation_eV": 8.42, "change_of_volume_Å3_per_solute_atom": 12.0, "strongest_binding_with_a_neighbouring_vacancy_eV": 8.82}, "ground_state": {"method": "r²SCAN+rVV10", "program": "dft", "energy_above_hull_meV_per_atom": 0, "magnetic_order": "none"}, "notes_on_the_results": {"notes": ["Its heat of solution on C2 is 8.42 eV, counted from rhombohedral Sb (space group R-3m). It would be 8.60 eV on C1. None of the compounds of Sb that were calculated would form first, so the heat at saturation is the same. The higher that is, the less dissolves.", "Relaxing moves the nearest atoms: 3 C by 0.17 Å outwards on average. By the cell's stress and the host's bulk modulus, each atom of Sb would swell the crystal by 12.0 Å³, or 138% of a mean atom's volume. For the fixed cell's strain, 0.12 eV has been taken off its energy there. For so large a misfit, larger cells changed the heats by up to 0.2 eV in our tests. No moment was put on the solute.", "Its binding energy with a vacancy of C1 at 1.42 Å is 8.82 eV, so they attract. There the Sb moves 0.71 Å towards the empty site, which is 50% of the way. That is counted from the solute and the vacancy in cells of their own, with every cell corrected for its strain.", "Only the neutral solute was calculated. The host's bands only touch or overlap slightly, so the real crystal may have a gap, and a charged solute may then cost less.", "The remaining notes are on the crystal's structure and ground state.", "The ground state's bands, in r²SCAN+rVV10, touch or overlap only slightly, and that functional can close a real gap."]}, "run_times": {"this_property": ["Choice of a supercell: 2 s on 16 vCPUs (Intel Xeon).", "r²SCAN+rVV10 single point, 7 runs: from 12 s (4 atoms, 4,800 k-points) to 6.4 min (80 atoms, 240 k-points) on 16 vCPUs, summing to 15 min.", "r²SCAN+rVV10 relaxation in a fixed cell, 8 runs (3×3×3 k-mesh): from 41 s (80 atoms, 6 steps) to 2.5 min (80 atoms, 11 steps) on 16 vCPUs, summing to 11 min.", "Together these used 7.0 vCPU-hours.", "Its runs, timed or not, include those on the perfect crystal, but not any shared ones behind its elements' energies and its competing phases."]}}